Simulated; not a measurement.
{"formula": "Y3Sb2S", "space_group": "Immm", "property": "relaxed structure and formation energy", "method": {"name": "r²SCAN+rVV10", "program": "dft"}, "notes": ["A learned potential took the relaxation's first steps, and DFT finished it. No distortion of lower symmetry was looked for, except any that an order of spins or orbitals brings, so the crystal may be unstable against one.", "The values with spin–orbit coupling rest on a further run, with no atom moved. All the others leave it out.", "The hull is built from a list of measured and predicted phases of these elements, in the same method. Most of those were relaxed by a learned potential and then loosely by DFT, which in a few left the potential's cell as it was.", "In our tests the cohesive energies of 22 transition metals missed by 0.4 eV per atom on average, and a compound carries its elements' errors in proportion.", "The states at the Fermi level are averaged over about 0.1 eV.", "A label such as Y1 counts that element's sites, in the structure's order.", "The formation energy is relative to hcp Y (ferromagnetic in r²SCAN+rVV10, unlike the real metal; the moments lower that metal by about 40 meV per Y atom), rhombohedral Sb and orthorhombic S₈.", "Our list of phases has no other structure of this formula, so none was compared."], "values": {"formation_energy_eV_per_atom": -1.665, "energy_above_hull_meV_per_atom": 41, "cohesive_energy_eV_per_atom": 5.28, "band_gap_eV": 0.0, "states_at_fermi_level_per_eV_per_atom": 0.29, "unenhanced_sommerfeld_coefficient_mJ_per_K2_per_mol_of_atoms": 0.68, "density_g_per_cm3": 5.62, "volume_Å3_per_atom": 26.69, "magnetic_order": "none", "formation_energy_with_spin_orbit_eV_per_atom": -1.666, "band_gap_with_spin_orbit_eV": 0.0, "states_at_fermi_level_with_spin_orbit_per_eV_per_atom": 0.29, "dimensions_of_bonding": 3, "is_polar": false, "nearest_neighbours_Å": {"Y–S": 2.87, "Y–Sb": 3.01}, "neighbours": {"Y1": "2 S at 3.01 Å and 4 Sb at 3.02 Å", "Y2": "2 S at 2.87 Å and 4 Sb (2 at 3.01 and 2 at 3.05 Å)", "Sb": "6 Y (2 at 3.01, 2 at 3.02 and 2 at 3.05 Å) [octahedron]", "S": "6 Y (4 at 2.87 and 2 at 3.01 Å) [SY₆ octahedron, angles 86 to 94°]"}, "shortest_distances_of_other_pairs_Å": {"Y–Y": 3.91}, "lowest_mixture_of_other_formulas": [{"formula": "YSb", "space_group": "Fm-3m", "share_of_atoms": 0.667, "formation_energy_eV_per_atom": -1.405, "structure_is_from": "the Materials Project"}, {"formula": "YS", "space_group": "Fm-3m", "share_of_atoms": 0.333, "formation_energy_eV_per_atom": -2.308, "structure_is_from": "the Materials Project"}], "energy_above_that_mixture_meV_per_atom": 41}, "structure": {"cell": {"a": 4.205, "b": 6.013, "c": 12.668}, "sites": [["Y", "2a", 0, 0, 0], ["Y", "4i", 0, 0, 0.3457], ["Sb", "4j", 0.5, 0, 0.1708], ["S", "2d", 0.5, 0, 0.5]], "relaxed_in": "r²SCAN+rVV10", "before_relaxation": {"source": "a calculated one from the Alexandria database", "space_group": "Immm", "cell": {"a": 4.223, "b": 6.055, "c": 12.726}, "sites": [["Y", "2a", 0, 0, 0], ["Y", "4i", 0, 0, 0.3468], ["Sb", "4j", 0.5, 0, 0.1713], ["S", "2d", 0.5, 0, 0.5]]}}, "notes_on_the_results": {"notes": ["No lower state came from starting with parallel spins."], "on_the_method": {"known_error": "On compounds with a large volume per atom in our tests, it missed measured formation enthalpies by 0.06 eV per atom and volumes by 1.7% on average. Its competing phases and elements may have used any of our builds. Put on one zero, their energies agreed within 0.13 meV per atom in nine of ten, but about one magnetic run in fifty ended in another state."}}, "run_times": {"relaxation_and_ground_state": ["The learned potential PET-MAD, first guess at the structure, which DFT may not use (6 atoms): 12 s on 4 vCPUs (AMD EPYC).", "r²SCAN+rVV10 single point, 5 runs (6 atoms): from 10 s (72 k-points, spin-polarised) to 20 s (540 k-points) on 4 vCPUs (Intel Xeon), summing to 70 s.", "r²SCAN+rVV10 relaxation (6 atoms, 243 k-points, 5 steps): 4 s on 16 vCPUs (AMD EPYC).", "r²SCAN+rVV10 single point with band energies (6 atoms, 320 k-points, bands at 233 k-points): 9 s on 16 vCPUs (Intel Xeon).", "r²SCAN+rVV10 single point with density of states (6 atoms, 135 k-points, 1,080-point k-mesh for the density of states): 6 s on 16 vCPUs (AMD EPYC).", "r²SCAN+rVV10+SOC single point with density of states (6 atoms, 135 k-points, 1,080-point k-mesh for the density of states): 9 s on 16 vCPUs (AMD EPYC).", "Together these used 13 vCPU-minutes."]}}